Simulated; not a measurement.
{"formula": "TmIn3", "space_group": "Pm-3m", "property": "relaxed structure and ground state", "method": {"name": "optB86b-vdW", "program": "VASP 6.6.1", "in_general": "The crystal is relaxed with density functional theory in VASP, a plane-wave PAW code, using optB86b-vdW, a nonlocal van der Waals functional, with spin. DFT starts from a learned potential's guess (PET-MAD or PET-OMat) where that lies near the starting structure, and from the starting structure too where the guess goes far. A few collinear magnetic orders are tried wherever a moment survives, and the relaxation keeps the starting symmetry unless such an order lowers it. All this is at 0 K, for perfectly ordered crystals, without zero-point energy, spin–orbit coupling or a Hubbard U. VASP gives the energies, forces and stresses, and our own optimiser moves the atoms and the cell, with the stress corrected for the finite cutoff.", "caveats": ["Holding 4f in the core can leave false steps in formation energy against La and Lu, which keep it in the valence. We haven't measured them in optB86b-vdW. A frozen 4f shell overstates the lanthanides' contraction. In our r²SCAN tests against measured cells, insulators' volumes were typically 2% too large with Pr or Nd and 1 to 2% too small with Dy to Tm, against 0.5% too large with Y, La or Lu.", "Our PAW files hold the 4f electrons of Tm in the core, as those of a trivalent ion, so its 4f moments and levels are left out unless a method treats that shell by name."]}, "notes": ["Tm is calculated as trivalent, with its 4f electrons held in the core, so their moment and levels are left out.", "Holding 4f in the core can leave false steps in formation energy against La and Lu, which keep it in the valence. We haven't measured them in optB86b-vdW. A frozen 4f shell overstates the lanthanides' contraction. In our r²SCAN tests against measured cells, insulators' volumes were typically 2% too large with Pr or Nd and 1 to 2% too small with Dy to Tm, against 0.5% too large with Y, La or Lu."], "structure": {"cell": {"a": 4.572}, "sites": [["Tm", "1a", 0, 0, 0], ["In", "3c", 0, 0.5, 0.5]], "relaxed_in": "optB86b-vdW", "starting_structure": "a measured one from the Crystallography Open Database", "before_relaxation": {"space_group": "Pm-3m", "cell": {"a": 4.549}, "sites": [["Tm", "1a", 0, 0, 0], ["In", "3c", 0, 0.5, 0.5]]}}, "values": {"volume_Å3_per_atom": 23.89, "density_g_per_cm3": 8.92, "formation_energy_eV_per_atom": -0.398, "band_gap_eV": 0.0, "magnetic_order_without_4f_moments": "none"}, "measured": ["Measured at an unlisted temperature: a = 4.549 Å (Yatsenko et al., Journal of the Less-Common Metals 90, 95, 1983; COD 1539395). The relaxed volume is 1.5% larger."], "notes_on_the_results": {"notes": ["Relaxed TmIn₃: space group Pm-3m, 4 atoms in the primitive cell, 23.89 Å³ per atom, 8.92 g/cm³", "Neighbours: Tm has 12 In at 3.23 Å [cuboctahedron]. In has 4 Tm at 3.23 Å and 8 In at 3.23 Å [cuboctahedron].", "Formation energy: −0.398 eV per atom, from hcp Tm (space group P6_3/mmc) and tetragonal In (space group I4/mmm).", "Magnetism: no moments survive from a start with parallel spins. Tm's 4f moment is left out, since its 4f electrons are held in the core.", "Band gap (optB86b-vdW): none, so it is a metal. The density of states at the Fermi level, averaged over about 0.1 eV, is 0.48 per eV per atom."]}, "run_times": {"this_calculation": ["VASP, optB86b-vdW single point (4 atoms, 54 k-points, spin-polarised, light settings): 30 s on 16 vCPUs (AMD EPYC).", "The learned potential PET-OMat, finite-difference Hessian to precondition DFT's relaxation, 2 runs (4 atoms): 9 to 11 s each on 4 vCPUs (AMD EPYC).", "VASP, optB86b-vdW relaxation, 2 runs (4 atoms, 3 steps): 62 s (256 k-points) and 98 s (1,372 k-points) on 16 vCPUs (AMD EPYC).", "VASP, optB86b-vdW single point with band energies (4 atoms, 500 k-points, bands at 55 k-points): 42 s on 16 vCPUs (Intel Xeon).", "Together these used 63 vCPU-minutes."]}}